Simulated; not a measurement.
{"formula": "Ca2IrCu3Ga4", "space_group": "P-4m2", "property": "plasma frequency and Fermi velocity", "method": {"name": "r²SCAN", "program": "The DFT code and BoltzTraP2 26.3.1", "known_error": "In our tests on 28 metals, its plasma frequencies missed the measured ones by 13% in the median and were mostly too high, most of all in the magnets Fe and FeSn, at 1.7 and 2.6 times the measured."}, "notes": ["BoltzTraP2 interpolated the bands from 1887 irreducible k-points. The sums over the Fermi surface are at 300 K, without spin–orbit coupling. The plasma frequency is Drude's, unscreened. All electrons are taken to have one mean free path λ, which isn't calculated. Correlations that make electrons heavier are left out."], "structure": {"cell": {"a": 4.032, "c": 10.672}, "sites": [["Ca", "2g", 0, 0.5, 0.255], ["Ir", "1a", 0, 0, 0], ["Cu", "1b", 0.5, 0.5, 0], ["Cu", "2g", 0, 0.5, 0.6364], ["Ga", "1c", 0.5, 0.5, 0.5], ["Ga", "1d", 0, 0, 0.5], ["Ga", "2g", 0, 0.5, 0.8658]], "relaxed_in": "r²SCAN", "starting_structure": "a calculated one from the Alexandria database"}, "values": {"plasma_frequency_eV": 4.95, "rms_fermi_velocity_1e5_m_per_s": 6.76, "resistivity_times_mean_free_path_1e-16_ohm_m2": 14.4, "lowest_plasma_frequency_eV": 2.57, "highest_plasma_frequency_eV": 5.78, "resistivity_times_mean_free_path_along_best_axis_1e-16_ohm_m2": 10.6, "resistivity_times_mean_free_path_along_worst_axis_1e-16_ohm_m2": 48.6}, "ground_state": {"method": "r²SCAN", "program": "dft", "energy_above_hull_meV_per_atom": 33, "magnetic_order": "none"}, "notes_on_the_results": {"notes": ["The plasma frequency is 5.78 eV in the ab plane and 2.57 along c, with a root mean square of 4.95. On their own k-mesh, these sums have 0.35 states per eV and atom at the Fermi level.", "The resistivity times λ is 10.6 × 10⁻¹⁶ Ω m² in the ab plane and 48.6 along c, with a harmonic mean of 14.4."]}, "run_times": {"this_property": ["r²SCAN single point with band energies (10 atoms, 256 k-points, bands at 50 k-points): 25 s on 4 vCPUs (AMD EPYC).", "r²SCAN single point with band energies, 9 runs (10 atoms, 256 k-points): from 14 s (bands at 126 k-points) to 40 s (bands at 943 k-points) on 16 vCPUs (AMD EPYC), summing to 4.3 min.", "BoltzTraP2, band interpolation and Boltzmann transport, 5 runs (10 atoms): from 7 s (8 bands, 50 irreducible k-points) to 32 s (9 bands, 1,887 irreducible k-points) on 4 vCPUs (AMD EPYC), summing to 67 s.", "Together these used 76 vCPU-minutes."]}}